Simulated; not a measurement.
{"formula": "Gd2Ru2Ir3B4", "space_group": "Fmmm", "property": "electric field gradients and quadrupole couplings", "method": {"name": "r²SCAN", "program": "dft", "known_error": "These runs use the DFT code's usual PAW data, as the ground state did."}, "notes": ["The gradients are for atoms at rest. Vzz is the tensor's principal value of largest size. A coupling is the size of eQVzz/h, for the isotope's tabulated quadrupole moment Q (Stone, IAEA, INDC(NDS)-0833, 2021). A site's number counts its element's sites in the structure's order.", "Spin–orbit coupling is left out, which can move the gradients at and beside Gd and Ir. In our tests it moved some heavy elements' by next to nothing, and Bi's in Bi₂Se₃ by over half.", "The gradient at Gd is less sure than the known error says: in our tests on three metals, Gd's was 0.4 to 1.6 times the measured one.", "The gradients are those of the magnetic state, whose order, uneven filling of the orbitals or slight distortion can give a site a gradient or an asymmetry that the structure's symmetry forbids. Where it makes a site's atoms differ, the largest is given. An NQR line leaves out the hyperfine field of that order, which would split it.", "The remaining notes are on the crystal's structure and ground state.", "r²SCAN can choose the wrong magnetic order in a metal."], "caution": "Some of these results are doubtful; see the notes after them.", "values": {"sites": {"Gd": {"Vzz_1e21_V_per_m2": -17.4, "asymmetry": 0.91, "isotope": "155Gd", "quadrupole_coupling_size_MHz": 536, "highest_NQR_line_MHz": 303}, "Ru": {"Vzz_1e21_V_per_m2": 6.13, "asymmetry": 0.53, "isotope": "101Ru", "quadrupole_coupling_size_MHz": 68.1, "highest_NQR_line_MHz": 19.5}, "Ir1": {"Vzz_1e21_V_per_m2": 20.6, "asymmetry": 0.06, "Vzz_axis": "along a", "isotope": "191Ir", "quadrupole_coupling_size_MHz": 406, "highest_NQR_line_MHz": 203}, "Ir2": {"Vzz_1e21_V_per_m2": 27.6, "asymmetry": 0.04, "Vzz_axis": "along b", "isotope": "191Ir", "quadrupole_coupling_size_MHz": 545, "highest_NQR_line_MHz": 273}, "B": {"Vzz_1e21_V_per_m2": 0.86, "asymmetry": 0.59, "isotope": "11B", "quadrupole_coupling_size_MHz": 0.844, "highest_NQR_line_MHz": 0.446}}}, "structure": {"cell": {"a": 5.474, "b": 9.687, "c": 11.487}, "sites": [["Gd", "8i", 0, 0, 0.3616], ["Ru", "8e", 0.25, 0.25, 0], ["Ir", "4a", 0, 0, 0], ["Ir", "8f", 0.25, 0.25, 0.25], ["B", "16m", 0, 0.1606, 0.1304]], "relaxed_in": "r²SCAN", "starting_structure": "a guess, made by putting other elements into another crystal's structure, and relaxing or resizing it with learned potentials"}, "ground_state": {"method": "r²SCAN", "program": "dft", "energy_above_hull_meV_per_atom": 0, "magnetic_order": "ferromagnetic"}, "notes_on_the_results": {"notes": ["By Löwdin's projections in the DFT code, Ir1's d orbitals hold 7.81 electrons, and dxy + dx²−y² − (dxz + dyz)/2 − dz² is −0.27, with z along the axis of Vzz; Ir2's d orbitals hold 7.82 electrons, and dxy + dx²−y² − (dxz + dyz)/2 − dz² is −0.32, with z along the axis of Vzz. These counts move charge from anions to cations, so they compare only between sites with like neighbours, and to about 0.03 electron. A positive imbalance makes Vzz more positive, but uneven p orbitals, which aren't counted, often outweigh it.", "The gradient at Ir1 and Ir2 is less sure than the known error says.", "At Gd, Ru and B, a coarser mesh of k-points may change the gradient by up to a quarter, or by 0.04 × 10²¹ V/m² where it is small.", "Where the asymmetry is near 1, Vzz's sign and axis say little."]}, "run_times": {"this_property": ["r²SCAN single point with electric field gradients (11 atoms, 1,372 k-points, spin-polarised): 1.8 min on 16 vCPUs (Intel Xeon).", "r²SCAN single point with electric field gradients on a coarser k-mesh as a check (11 atoms, 9×9×9 k-mesh, spin-polarised): 2.2 min on 4 vCPUs (Intel Xeon).", "r²SCAN single point (11 atoms, 768 k-points, spin-polarised): 84 s on 16 vCPUs (Intel Xeon).", "Together these used 60 vCPU-minutes."]}}